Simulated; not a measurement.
{"formula": "Tl2Zn2Si8O19", "space_group": "C2", "property": "relaxed structure and formation energy", "method": {"name": "r²SCAN", "program": "our DFT code", "known_error": "On oxides and halides in our tests, it missed measured formation enthalpies by 0.07 eV per atom and volumes by 1% on average. Its competing phases and elements may have used any of our builds. Put on one zero, their energies agreed within 0.13 meV per atom in nine of ten, but about one magnetic run in fifty ended in another state."}, "notes": ["A learned potential took the relaxation's first steps, and DFT finished it. No distortion of lower symmetry was looked for, except any that an order of spins or orbitals brings, so the crystal may be unstable against one.", "The values with spin–orbit coupling rest on a further run, with no atom moved. All the others leave it out. In our tests on six compounds, our DFT code and VASP differed by 0.01 eV per atom on average in the coupling's effect on the formation energy.", "The hull is built from a list of measured and predicted phases of these elements, in the same method. Most of those were relaxed by a learned potential and then loosely by DFT, which in a few left the potential's cell as it was.", "Without spin–orbit coupling, which lowers free atoms of Tl, Pb, Bi and Po, the cohesive energy is too high.", "A label such as Si1 counts that element's sites, in the structure's order.", "The formation energy is relative to hcp Tl, hcp Zn, diamond Si and O₂ molecules.", "Our list of phases has no other structure of this formula, so none was compared.", "The gap in r²SCAN is typically 20 to 30% too narrow, by our tests.", "With spin–orbit coupling a gap in r²SCAN is usually too narrow, so it needn't be nearer the real one than the gap without."], "structure": {"cell": {"a": 13.837, "b": 5.104, "c": 12.533, "beta": 107.26}, "sites": [["Tl", "4c", 0.1278, 0, 0.1469], ["Zn", "4c", 0.2015, 0.0215, 0.9105], ["Si", "4c", -0.0004, 0.6664, 0.3323], ["Si", "4c", 0.0726, 0.5176, 0.9229], ["Si", "4c", 0.1266, 0.1761, 0.4292], ["Si", "4c", 0.2019, 0.9319, 0.6578], ["O", "2a", 0, 0.6052, 0], ["O", "4c", 0.0131, 0.64, 0.7999], ["O", "4c", 0.038, 0.3926, 0.3938], ["O", "4c", 0.083, 0.8933, 0.3784], ["O", "4c", 0.0836, 0.2067, 0.9215], ["O", "4c", 0.1052, 0.7412, 0.6458], ["O", "4c", 0.1689, 0.16, 0.5632], ["O", "4c", 0.1811, 0.6676, 0.9676], ["O", "4c", 0.2147, 0.2485, 0.3747], ["O", "4c", 0.246, 0.0454, 0.781]], "relaxed_in": "r²SCAN", "before_relaxation": {"source": "a guess, made by putting other elements into another crystal's structure, and relaxing or resizing it with learned potentials", "space_group": "C2", "cell": {"a": 13.916, "b": 5.132, "c": 12.521, "beta": 107.18}, "sites": [["Tl", "4c", 0.1281, 0, 0.1463], ["Zn", "4c", 0.2009, 0.019, 0.912], ["Si", "4c", 0.0008, 0.6698, 0.3323], ["Si", "4c", 0.0732, 0.5163, 0.9241], ["Si", "4c", 0.128, 0.1783, 0.429], ["Si", "4c", 0.2, 0.9244, 0.6573], ["O", "2a", 0, 0.6069, 0], ["O", "4c", 0.0145, 0.6343, 0.8002], ["O", "4c", 0.0446, 0.405, 0.3971], ["O", "4c", 0.0803, 0.9051, 0.373], ["O", "4c", 0.0849, 0.2066, 0.9262], ["O", "4c", 0.103, 0.7358, 0.6429], ["O", "4c", 0.1686, 0.1527, 0.563], ["O", "4c", 0.1811, 0.6657, 0.9681], ["O", "4c", 0.2172, 0.2419, 0.3755], ["O", "4c", 0.2432, 0.0344, 0.7808]]}}, "values": {"formation_energy_eV_per_atom": -2.643, "energy_above_hull_meV_per_atom": 4, "cohesive_energy_eV_per_atom": 5.82, "band_gap_eV": 4.5, "gap_is_direct": false, "least_direct_gap_eV": 4.68, "density_g_per_cm3": 4.2, "volume_Å3_per_atom": 13.63, "magnetic_order": "none", "formation_energy_with_spin_orbit_eV_per_atom": -2.631, "band_gap_with_spin_orbit_eV": 4.33, "least_direct_gap_with_spin_orbit_eV": 4.51, "dimensions_of_bonding": 3, "is_polar": true, "nearest_neighbours_Å": {"Si–O": 1.59, "Zn–O": 1.9, "Tl–O": 2.88}, "neighbours": {"Tl": "9 O at 2.88 to 3.27 Å [1 more O at 3.47 Å]", "Zn": "4 O at 1.90 to 2.01 Å [ZnO₄ tetrahedron, angles 102 to 122°]", "Si1, Si2, Si3 and Si4": "4 O at 1.59 to 1.65 Å [SiO₄ tetrahedron, angles 103 to 113°]", "O1": "2 Si at 1.65 Å (149° apart) and 2 Tl at 2.94 Å", "O2, O4 and O9": "2 Si at 1.61 to 1.64 Å (150 to 157° apart) and 1 Tl at 2.90 to 3.19 Å", "O3, O6 and O7": "2 Si at 1.60 to 1.63 Å (137 to 153° apart)", "O5": "1 Si at 1.59 Å, 1 Zn at 1.93 Å (Si–O–Zn 125°) and 2 Tl at 2.91 and 2.99 Å", "O8": "1 Si at 1.63 Å, 2 Zn at 1.99 and 2.01 Å and 1 Tl at 3.07 Å", "O10": "1 Si at 1.59 Å, 1 Zn at 1.90 Å (Si–O–Zn 133°) and 2 Tl at 2.88 and 3.27 Å"}, "shortest_distances_of_other_pairs_Å": {"Si–Si": 3.01, "Zn–Si": 3.13, "Zn–Zn": 3.4, "Tl–Zn": 3.41, "Tl–Si": 3.6}, "lowest_mixture_of_other_formulas": [{"formula": "Tl2ZnSi4O10", "space_group": "P2_12_12_1", "share_of_atoms": 0.548, "formation_energy_eV_per_atom": -2.495, "structure_is_by_analogy": true}, {"formula": "SiO2", "space_group": "P3_221", "share_of_atoms": 0.339, "formation_energy_eV_per_atom": -3.021, "structure_is_from": "the Materials Project"}, {"formula": "Zn2SiO4", "space_group": "R-3", "share_of_atoms": 0.113, "formation_energy_eV_per_atom": -2.263, "structure_is_from": "the Materials Project"}], "energy_above_that_mixture_meV_per_atom": 4}, "notes_on_the_results": {"notes": ["Through its 9 O, Tl shares a face with 1 Tl, edges with 2 Zn and 5 Si, and corners with 2 Tl, 2 Zn and 3 Si. Through its 4 O, Zn shares edges with 2 Tl, and corners with 2 Tl, 2 Zn (Zn–O–Zn 116°) and 4 Si. Through their 4 O, Si1 and Si3 each share an edge with 1 Tl, and corners with 4 Si (Si–O–Si 137 to 157°). Through its 4 O, Si2 shares edges with 2 Tl, and corners with 2 Tl, 3 Zn and 2 Si (Si–O–Si 149 to 150°). Through its 4 O, Si4 shares an edge with 1 Tl, and corners with 1 Tl, 1 Zn and 3 Si (Si–O–Si 137 to 157°).", "The relaxed crystal is itself among the listed phases, one built by analogy with a form of K₂Zn₂Si₈O₁₉.", "No moments survive from a start with parallel spins.", "The band gap is indirect, from the zone-boundary point k = (0.5, 0.5, −0.5) to the zone-boundary point k = (1, 0, −0.5). The least direct gap lies at the zone-boundary point k = (1, 0, −0.5). Here k is in the reciprocal axes of the conventional cell."]}, "run_times": {"relaxation_and_ground_state": ["The learned potential PET-MAD, first guess at the structure, which DFT may not use (31 atoms): 17 s on 4 vCPUs (Intel Xeon).", "Our DFT code, r²SCAN single point (31 atoms, 30 k-points, spin-polarised): 13 s on 16 vCPUs (Intel Xeon).", "Our DFT code, r²SCAN single point (31 atoms, 25 k-points): 23 s on 4 vCPUs (Intel Xeon).", "Our DFT code, r²SCAN relaxation, 2 runs (31 atoms): 20 s (96 k-points, 2 steps) and 40 s (30 k-points, 7 steps) on 16 vCPUs (Intel Xeon).", "Our DFT code, r²SCAN single point with band energies, 2 runs (31 atoms, 30 k-points): 21 s (bands at 41 k-points) and 25 s (bands at 51 k-points) on 16 vCPUs (Intel Xeon).", "Our DFT code, r²SCAN+SOC single point with band energies, 2 runs (31 atoms, 25 k-points): 35 s (bands at 10 k-points) and 37 s (with a search for the band edges over many further k-points) on 16 vCPUs (Intel Xeon).", "Together these used 54 vCPU-minutes."]}}